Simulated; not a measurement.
{"formula": "RbCuMoCl6", "space_group": "C2", "property": "magnetic ground state among collinear orders", "method": {"name": "r²SCAN+U+rVV10 (U = 2.7 eV on Mo)", "program": "dft", "known_error": "On oxides and halides with a U in our tests, it told rightly whether a magnet has a net moment or is an antiferromagnet in 158 of 184, missed measured ordered moments by 0.3 μB on average, and gave an order to 10 of 11 that really have none. Its competing phases and elements may have used any of our builds. Put on one zero, their energies agreed within 0.13 meV per atom in nine of ten, but about one magnetic run in fifty ended in another state."}, "notes": ["The moments are spins alone, and a site's is that within a sphere whose radius is about 0.4 of its atom's shortest bond. That holds only a third to three quarters of a 4d or 5d ion's spin.", "A label such as Cl1 counts that element's sites, in the structure's order.", "r²SCAN binds monovalent Cu in halides too weakly against divalent Cu and the metal, by 0.3 to 0.5 eV for each Cu atom in our tests against measurement. So it makes the real CuCl, CuBr and CuI unstable, and halides with less Cu too stable."], "caution": "Some of these results are doubtful; see the notes after them.", "values": {"magnetic_order": "antiferromagnetic", "kind_of_order_is_decided_in_this_method": true, "net_moment_μB_per_formula_unit": 0.0, "site_moments_μB": {"Cu": [0.58, -0.58], "Mo": [2.09, -2.09], "Cl1": [0.08, -0.08], "Cl3": [0.08, -0.08]}, "list_of_orders_from_another_structure_or_filling": [{"order": "spins opposed in 2/3 of the Cu–Mo pairs at 3.64 Å, 1/3 at 7.28 Å and half of the Cu–Cu pairs at 7.33 Å", "energy_meV_per_magnetic_atom": -49}, {"order": "spins opposed in 2/3 of the Cu–Mo pairs at 3.64 Å, none at 7.28 Å and all of the Cu–Cu pairs at 7.33 Å", "energy_meV_per_magnetic_atom": -47}, {"order": "the ground state's order (spins opposed in 2/3 of the Cu–Mo pairs at 3.64 Å, none at 7.28 Å and none of the Cu–Cu pairs at 7.33 Å)", "energy_meV_per_magnetic_atom": -47}, {"order": "Cu opposed to Mo (spins opposed in all of the Cu–Mo pairs at 3.64 Å, all at 7.28 Å and none of the Cu–Cu pairs at 7.33 Å)", "energy_meV_per_magnetic_atom": -34}, {"order": "parallel spins", "energy_meV_per_magnetic_atom": 0}]}, "structure": {"cell": {"a": 6.512, "b": 10.592, "c": 7.324, "beta": 93.1}, "sites": [["Rb", "2a", 0, 0, 0], ["Cu", "2b", 0, 0.311, 0.5], ["Mo", "2b", 0, 0.6484, 0.5], ["Cl", "4c", 0.1345, 0.4686, 0.6902], ["Cl", "4c", 0.1696, 0.7958, 0.714], ["Cl", "4c", 0.1815, 0.1583, 0.6683]], "relaxed_in": "r²SCAN+U+rVV10 (U = 2.7 eV on Mo)", "starting_structure": "a calculated one from the Alexandria database"}, "ground_state": {"method": "r²SCAN+U+rVV10", "program": "dft", "energy_above_hull_meV_per_atom": 40}, "notes_on_the_results": {"notes": ["By their coarse meshes of k-points, the list's energies can be several meV off.", "The runs in the list of orders had another structure, spin state or filling of the orbitals than the ground state, so their energies don't measure the coupling of its spins.", "The crystal's relaxation began in space group P312 with 9 atoms in the primitive cell, and didn't keep that symmetry.", "Spins are parallel out to 3.57 Å, and opposed in all of the Cu–Mo pairs at 3.68 Å. The spins form alternating (100) layers, 3.3 Å apart.", "This is the lowest state found from 13 collinear starts. The list's distances and energies, per Cu or Mo atom, are from rougher runs with fewer k-points, on the structure to which parallel spins first relaxed. With the two compared states relaxed and with the full k-points, this state lies 33 meV per Cu or Mo atom below parallel spins. The order that is lowest in the list was relaxed too, and ended clearly higher. The list leaves out further states, from −44 up. In the list, the states at −34 and 0 are metals.", "Parallel spins gain 108 meV per Cu or Mo atom on leaving the crystal's symmetry, under which the electrons share a degenerate level's orbitals equally. That comes from filling some of those orbitals rather than others, together with the distortion, and mostly from the filling if the atoms hardly move. The comparison of the orders allows for it.", "A run that starts from free atoms' orbitals, with high parallel spins, ends instead in a metal. That lies 4 meV per atom above the lowest state that a search of the orbitals finds, with both on a starting guess that a learned potential had relaxed and DFT hadn't.", "The gap in r²SCAN+U+rVV10 may be too narrow, but a U on Mo or W can also open a gap in a crystal that is really a metal."]}}